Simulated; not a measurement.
{"reaction": "La(NHtBu)3 → La(NHtBu)2 + NHtBu", "what": "Loss of NHtBu from tris(tert-butylamido)lanthanum as a radical, in the gas", "ligands": {"NHtBu": "tert-butylamido"}, "about": "Each species is calculated as one uncharged molecule in vacuum, in its lowest form found, whatever its form in a real solid, liquid or vapour. Molecules are chosen to fill series, and some have never been made.", "series": ["Loss of NHtBu from M(NHtBu)3 as a radical, in the gas", "Loss of X from LaX3 as a radical, in the gas", "Loss of NHtBu from La(NHtBu)Z2 as a radical, in the gas"], "method": {"program": "The DFT code, in Gaussian basis sets, with all electrons and scalar relativity (X2C).", "structures": "Shapes, conformers and spins were searched with the learned potential OrbMol-v2. The lowest few of each spin were then relaxed in PBE0-D3(BJ), which also gave the harmonic vibrations. That used x2c-TZVPPall on C and H, and the energies' basis on other atoms.", "energies": "Single points on those structures, each with a search for lower electronic states, in x2c-TZVPPall (quadruple zeta from K on) with added diffuse functions, and with no counterpoise correction. Open shells are unrestricted, and so is a singlet where that lowers it. Each species has the spin that is lowest in ωB97M-V, which is the main method. ωB97M(2) is a double hybrid. Its second-order term can fail badly for a partly filled d shell, above all in the first row.", "CCSD(T)": "On restricted Hartree–Fock orbitals, in x2c-TZVPPall, plus MP2's change on going to x2c-QZVPPall with added diffuse functions. Hf to Hg instead have cc-pwCVTZ-PP and cc-pwCVQZ-PP, with core potentials. The valence is correlated, with any shells just under it, and the rest is frozen. It isn't extrapolated to a complete basis.", "thermal_terms": "An ideal gas at 1 bar, of rigid rotors with PBE0-D3(BJ)'s unscaled harmonic vibrations. The entropy of modes under about 100 cm⁻¹ is damped by Grimme's formula. Only one conformer counts, so entropies and free energies of floppy molecules are rough. All the methods share these terms, and the spin–orbit shift.", "charges_and_bond_orders": "Intrinsic charges and spin populations come from the DFT code's own form of intrinsic atomic orbitals, and bond orders are Wiberg–Mayer indices in similar orbitals.", "spin_orbit_coupling": "Its shift is that of self-consistent two-component PBE0, in a triple-zeta basis with spin–orbit core potentials on heavy atoms. A light degenerate radical has its first-order lowering instead, and a free F, Cl or Br atom has its hydride's shift plus that lowering (an atom's from the DFT code's built-in PBE atom)."}, "check_against_measurements": "This reaction counts as unchecked, as the check had too few cases like it. On 30 measured transition metals' bond enthalpies (nearly all to F, Cl or methyl, and none of them to Zr or Hf), ωB97M-V is off by a mean of 18 kJ/mol (4.8%), and passes the marks that were set beforehand.", "check_of_the_search": "Of 139 random reactions that were searched again, with 2.5 times the effort and other random starts, 0 of 263 species and 2 of 32 saddles came out over 4 kJ/mol lower. The largest fall in a barrier was 41 kJ/mol (13%). The reaction enthalpies moved by a mean of 0.1 kJ/mol (0.04%). That leaves out 1 whose repeat hadn't ended.", "products_less_reactants": {"enthalpy_at_298_K_kJ_per_mol": {"ωB97M-V": 376.9, "PBE0-D3(BJ)": 354.7, "r²SCAN-D4": 347.2, "ωB97M(2)": 365.1, "CCSD(T)": 367.7}, "agreement": "The 5 values agree on its sign. They span 30 kJ/mol, or 8% of ωB97M-V's.", "its_parts_kJ_per_mol": {"ωB97M-V electronic energy": 384.3, "spin–orbit shift": 0.1, "PBE0-D3(BJ) zero-point energy": -7.2, "heating to 298 K": -0.3}, "PBE0-D3(BJ)_entropy_at_298_K_J_per_mol_K": 205, "ωB97M-V_Gibbs_energy_at_1_bar_kJ_per_mol": {"298 K": 316, "500 K": 271, "700 K": 226}, "D3(BJ)_dispersion's_part_of_PBE0's_value_kJ_per_mol": 16.6}, "the_broken_bond_in_PBE0-D3(BJ)": {"ligand": "NHtBu", "distances_Å": {"La–N": 2.284}, "bond_order": 1.01, "relaxed_force_constant_N_per_m": 176, "ligand's_intrinsic_charge_e": -0.36, "ligand's_Bader_charge_e": -0.67, "electronic_energy_to_part_the_unrelaxed_fragments_kJ_per_mol": 371, "their_relaxation_afterwards_kJ_per_mol": {"the rest": -7, "the ligand": -3}}, "ceilings_on_the_rate": {"method": "A rough ceiling, as no path was searched: the equilibrium constant, times the rate at which the two products would rejoin if every collision of hard spheres 5 Å across did so, and at most kT/h. A barrier to rejoining, a change of spin or the need to line up makes the real rate lower, perhaps by powers of ten. It's the forward rate alone, in the high-pressure limit, so a small molecule at a reactor's pressure can be far slower, and a surface far faster. The rates aren't checked against measurements, and an error of 10 kJ/mol changes one 8-fold at 300 °C. The methods share their entropies, whose error can be tenfold too, and isn't in the spread.", "200 °C": {"log10_of_the_rate_per_s": {"ωB97M-V": -20.9, "PBE0-D3(BJ)": -18.4, "r²SCAN-D4": -17.6, "ωB97M(2)": -19.6, "CCSD(T)": -19.9}, "spread_across_methods_in_powers_of_ten": 3.3, "in_ωB97M-V": {"set_by": "the products' parting", "ΔH_kJ_per_mol": 375, "log10_of_the_prefactor_of_exp(−ΔH/RT)_per_s": 20.5}}, "300 °C": {"log10_of_the_rate_per_s": {"ωB97M-V": -13.5, "PBE0-D3(BJ)": -11.5, "r²SCAN-D4": -10.8, "ωB97M(2)": -12.5, "CCSD(T)": -12.7}, "spread_across_methods_in_powers_of_ten": 2.7, "in_ωB97M-V": {"set_by": "the products' parting", "ΔH_kJ_per_mol": 374, "log10_of_the_prefactor_of_exp(−ΔH/RT)_per_s": 20.5}}, "400 °C": {"log10_of_the_rate_per_s": {"ωB97M-V": -8.4, "PBE0-D3(BJ)": -6.7, "r²SCAN-D4": -6.1, "ωB97M(2)": -7.5, "CCSD(T)": -7.7}, "spread_across_methods_in_powers_of_ten": 2.3, "in_ωB97M-V": {"set_by": "the products' parting", "ΔH_kJ_per_mol": 372, "log10_of_the_prefactor_of_exp(−ΔH/RT)_per_s": 20.5}}}, "species": [{"species": "La(NHtBu)3", "name": "tris(tert-butylamido)lanthanum", "formula": "C12H30LaN3", "spin": "singlet", "starts_relaxed": {"by the learned potential": 48, "by DFT, until clearly higher": 2}, "in_PBE0-D3(BJ)": {"bonds_to_the_centre": [{"ligand": "NHtBu", "count": 3, "distances_Å": {"La–N": 2.284}, "bond_order": 1.01, "relaxed_force_constant_N_per_m": 176, "ligand's_intrinsic_charge_e": -0.36}], "angles_degrees": {"N–La–N": [120]}, "centre's_charge_e": {"intrinsic": 1.1, "Bader": 2.03}, "dipole_moment_D": 0.28, "highest_filled_level_eV": -5.59, "orbital_gap_eV": 4.53, "zero_point_energy_kJ_per_mol": 1075.4, "entropy_at_298_K_J_per_mol_K": 660, "strongest_harmonic_infrared_bands_[cm⁻¹,km/mol]": [[535, 187], [554, 214], [1248, 484], [3111, 207], [3120, 319]], "atoms_Å": "La 0.000 0.000 0.000; C 4.285 0.909 0.823; C 3.379 0.531 -0.350; C 2.814 1.805 -0.972; C 4.207 -0.210 -1.402; N 2.264 -0.284 0.099; H 5.127 1.530 0.503; H 3.717 1.456 1.578; H 4.690 0.010 1.294; H 2.229 2.371 -0.240; H 2.174 1.571 -1.828; H 3.611 2.460 -1.330; H 5.048 0.392 -1.756; H 4.609 -1.136 -0.982; H 3.582 -0.473 -2.258; H 2.627 -1.136 0.522; C -1.795 -3.025 2.738; C -1.141 -2.945 1.357; C 0.368 -3.112 1.511; C -1.681 -4.079 0.482; N -1.390 -1.654 0.741; H -2.876 -2.892 2.653; H -1.410 -2.233 3.384; H -1.610 -3.989 3.220; H 0.616 -4.070 1.971; H 0.786 -2.325 2.147; H 0.867 -3.078 0.537; H -1.495 -5.060 0.928; H -1.212 -4.050 -0.504; H -2.759 -3.969 0.345; H -2.394 -1.524 0.639; C -2.542 3.603 -0.659; C -2.234 2.257 -1.318; C -3.180 1.200 -0.755; C -2.461 2.376 -2.826; N -0.872 1.841 -1.032; H -2.403 3.535 0.422; H -1.864 4.373 -1.037; H -3.567 3.928 -0.859; H -4.223 1.461 -0.941; H -3.056 1.100 0.328; H -2.999 0.225 -1.220; H -2.264 1.419 -3.314; H -1.781 3.117 -3.254; H -3.484 2.682 -3.061; H -0.230 2.541 -1.396"}}, {"species": "La(NHtBu)2", "name": "bis(tert-butylamido)lanthanum", "formula": "C8H20LaN2", "spin": "doublet", "⟨S²⟩_in_ωB97M-V": 0.75, "starts_relaxed": {"by the learned potential": 32, "by DFT, until clearly higher": 2}, "in_PBE0-D3(BJ)": {"bonds_to_the_centre": [{"ligand": "NHtBu", "count": 2, "distances_Å": {"La–N": 2.221}, "bond_order": 1.14, "relaxed_force_constant_N_per_m": 204, "ligand's_intrinsic_charge_e": -0.29}], "angles_degrees": {"N–La–N": [114]}, "centre's_charge_e": {"intrinsic": 0.57, "Bader": 1.32}, "centre's_intrinsic_spin_population": 1.0, "dipole_moment_D": 0.62, "highest_filled_level_eV": -3.28, "orbital_gap_eV": 1.96, "zero_point_energy_kJ_per_mol": 716.3, "entropy_at_298_K_J_per_mol_K": 534, "strongest_harmonic_infrared_bands_[cm⁻¹,km/mol]": [[540, 85], [1248, 332], [1385, 98], [3116, 111], [3124, 181]], "atoms_Å": "La 0.000 0.000 0.000; C -2.004 3.050 2.394; C -1.978 2.532 0.956; C -3.324 2.819 0.290; C -0.872 3.247 0.185; N -1.686 1.107 0.930; H -1.046 2.862 2.882; H -2.780 2.536 2.968; H -2.212 4.122 2.431; H -3.318 2.465 -0.743; H -4.127 2.301 0.820; H -3.553 3.888 0.293; H -0.837 2.910 -0.858; H -1.034 4.326 0.167; H 0.107 3.076 0.648; H -2.405 0.597 1.435; C -2.121 -2.429 1.599; C -0.957 -3.172 0.953; C -1.500 -4.162 -0.077; C -0.183 -3.931 2.030; N -0.096 -2.191 0.307; H -2.697 -1.884 0.845; H -2.799 -3.123 2.099; H -1.758 -1.718 2.347; H -2.157 -4.902 0.387; H -2.061 -3.633 -0.850; H -0.679 -4.697 -0.562; H 0.664 -4.462 1.588; H -0.816 -4.667 2.533; H 0.206 -3.236 2.776; H 0.689 -2.677 -0.128"}}, {"species": "NHtBu", "name": "tert-butylaminyl radical", "formula": "C4H10N", "smiles": "CC(C)(C)[NH]", "spin": "doublet", "⟨S²⟩_in_ωB97M-V": 0.754}], "run_times": ["search over shapes, conformers and spins, with the learned potential OrbMol-v2, 3 runs (15 to 46 atoms): 44 to 486 s each on 4 vCPUs (AMD EPYC).", "PBE0-D3(BJ) relaxations and vibrations, in the DFT code, 2 runs (31 to 46 atoms): 951 to 1,338 s each on 16 vCPUs (AMD EPYC).", "single points in four functionals, with PBE0's charges and bond orders, in the DFT code, 2 runs (31 to 46 atoms): 463 to 833 s each on 16 vCPUs (AMD EPYC).", "PBE0-D3(BJ) relaxations and vibrations, in the DFT code (15 atoms): 48 s on 4 vCPUs (AMD EPYC).", "single points in four functionals, with PBE0's charges and bond orders, in the DFT code (15 atoms): 65 s on 4 vCPUs (AMD EPYC).", "PBE0 single points without and with spin–orbit coupling, in the DFT code, 2 runs (31 to 46 atoms): 51 to 191 s each on 16 vCPUs (AMD EPYC).", "CCSD(T) in a triple-zeta basis, and MP2 in a quadruple-zeta one, in the DFT code, 2 runs (31 to 46 atoms): 440 to 616 s each on one H200.", "PBE0 single points without and with spin–orbit coupling, in the DFT code (15 atoms): 109 s on 4 vCPUs (AMD EPYC).", "CCSD(T) in a triple-zeta basis, and MP2 in a quadruple-zeta one, in the DFT code (15 atoms): 133 s on 16 vCPUs (AMD EPYC).", "PBE0-D3(BJ) single points of the two unrelaxed fragments, in the DFT code (31 atoms): 50 s on 16 vCPUs (AMD EPYC)."]}